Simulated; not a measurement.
{"property": "XPS core-level shifts at a defect", "host": "crystalline InGaZnO₄, with Ga and Zn ordered in rows", "formula": "InGaZnO4", "space_group": "P2/m", "defect": "Sb on a site of Ga", "symbol": "Sb_Ga(+2)", "charge": 2, "series": ["Core-level shifts of the host's atoms around a guest on a site of Ga in crystalline InGaZnO₄, with Ga and Zn ordered in rows"], "method": "Every value is calculated by DFT, and not measured, in the plane-wave PAW program VASP 6.6.1. The cell has 168 sites, on a lattice from r²SCAN in our DFT code, with one mean-value k-point, a cutoff of 410 eV, a finer grid for the density than usual and the PAW files Ga_d_GW, In_d, O, Sb_d_GW and Zn. The start is the lowest state of this charge in an earlier search of many sites, shapes and spins, in r²SCAN and HSE06. Its relaxation is in the meta-GGA r²SCAN, as a closed shell. That state's bonds, charges and core levels are used to choose at most three atoms, within 5.5 Å of the defect. On that structure, r²SCAN, the screened hybrid HSE06 and the GGA PBEsol give each one's binding energy as the difference of two total energies (ΔSCF), without and with a whole core hole. Its electron leaves the cell, the valence electrons relax, and the atoms and the other core electrons are held. The hole has no spin, and there is no spin–orbit coupling. Such an energy holds a constant of the PAW file, so only its shift is given, from a reference in the same supercell. Our own code aligns each cell with the perfect one by its far atoms' core levels, and takes out the potential of a charged defect's images, as Kumagai and Oba's point charges (Phys. Rev. B 89, 195205) in the crystal's calculated static permittivity. Bader charges are from critic2, with the smooth valence density summed in the whole density's basins, so they can differ from all-electron ones. The warm-ups start from neutral atoms' density, which in a charged cell draws a harmless warning from VASP's mixer (BRMIX).", "definitions": "A positive shift is to a higher binding energy. It's that between two peaks of one sample, with one Fermi level, in the limit of few defects. A defect that moves the Fermi level also moves all the peaks together, which isn't counted. A charged defect's own potential is counted, with no screening by free carriers or by a nearby defect of the other sign. The initial-state part is from the Kohn–Sham core level in the ground state, and the screening part is the rest, which is negative where the electrons screen the hole better than at the reference. The final state is the one that an SCF with a closed shell reached, and there are no satellites, widths or intensities. Few atoms lie beside a dilute defect, so a shift doesn't show that its peak could be seen. A small v is a vacancy.", "lab_check": "This method missed its lab check, whose mark was a mean miss of 25%. On 36 shifts of a host's atom with one or two known bonds changed, r²SCAN's mean miss was 0.63 eV, or 56% of the measured shifts' mean size (59% in HSE06 and 52% in PBEsol). Of the 34 that were measured at 0.3 eV or more, it gave 33 the right sign and 1 almost no shift, but it gave the smaller shift of Si–H in silicon the wrong sign. All are lines of O, C, Si, Ge or As, so no metal's line was checked, and none was measured at a lone defect in a bulk crystal. They are of the same bond at a surface, at an interface or in a film, where its strain, screening and charge differ. Our shift was too large in 13 of the 14 where our defect was charged (mostly O–H), and too small in 15 of the 22 where it was neutral. On 6 shifts between two forms of a guest, mostly in heavily doped or implanted samples, r²SCAN's mean miss was 2.55 eV (89%), with every sign right. Most of that miss is from two shifts in SiO₂ between forms of opposite charge, which it made about 2.5 times too large.", "known_error": "In our tests in r²SCAN, a cell about twice as large moved 35 shifts at 16 charged defects by a mean 0.02 eV (1.5% of their mean size) and at most 0.08, and 12 shifts at 6 neutral ones by a mean 0.04 eV (6%) and at most 0.15, at a deep defect in silicon. A cutoff of 600 eV with harder PAW files for the light elements moved 20 shifts by a mean 0.01 eV (0.7%). Like atoms' core levels in the perfect cells differ by up to 0.04 eV, and mostly by under 0.01, so a shift of under 0.1 eV means little. Searching 47 defects again, with three times the random moves, found a state that was over 0.1 eV lower at 5 of their 154 stable charges (3%), all in oxides.", "notes": ["Sb's own line isn't given, as this defect is the reference for Sb's other forms in this crystal."], "lines": [{"line": "O 1s", "atom": "O6", "which": "the O whose bonds the defect changes most, or one of several such, which is on or near a site of its own, 2.1 Å from the nearest part of the defect", "neighbours_in_r²SCAN": "1 Ga at 1.95 Å, 1 Sb at 2.05 Å and 2 Zn at 2.10 Å", "Bader_charge_in_r²SCAN_e": -1.29, "against": "the line of O on the same kind of site in the perfect crystal", "shift_eV": {"r²SCAN": 1.75, "HSE06": 1.83, "PBEsol": 1.63}, "shift_from_the_mean_line_of_all_its_sites_eV": {"r²SCAN": 1.83, "HSE06": 1.89, "PBEsol": 1.73}, "agreement_between_methods": "The three methods agree on the sign. They span 0.20 eV, or 12% of their mean size.", "parts_in_r²SCAN_eV": {"initial_state": 1.91, "screening": -0.16}, "alignment_and_images_included_in_r²SCAN_eV": 0.61, "reference_sites_in_r²SCAN": [{"is_this_atom's": true, "share": 0.25, "neighbours": "2 Ga at 1.88 to 2.15 Å and 2 Zn at 1.97 to 1.98 Å", "Bader_charge_e": -1.3, "shift_from_the_mean_eV": 0.07}, {"share": 0.25, "neighbours": "2 Ga at 1.89 to 1.90 Å and 2 Zn at 1.99 to 2.34 Å", "Bader_charge_e": -1.3, "shift_from_the_mean_eV": 0.27}, {"share": 0.25, "neighbours": "1 Zn at 1.98 Å and 3 In at 2.15 to 2.17 Å", "Bader_charge_e": -1.28, "shift_from_the_mean_eV": -0.24}, {"share": 0.25, "neighbours": "1 Ga at 1.94 Å and 3 In at 2.21 to 2.23 Å", "Bader_charge_e": -1.3, "shift_from_the_mean_eV": -0.1}]}, {"line": "Ga 2p", "atom": "Ga7", "which": "of the Ga at and around the defect, the one with the largest initial-state shift, which is on or near a site of its own, 3.2 Å from the nearest part of the defect", "neighbours_in_r²SCAN": "4 O at 1.86 to 1.95 Å", "Bader_charge_in_r²SCAN_e": 1.91, "against": "the line of Ga in the perfect crystal", "shift_eV": {"r²SCAN": 1.04, "HSE06": 1.07, "PBEsol": 0.99}, "agreement_between_methods": "The three methods agree on the sign. They span 0.08 eV, or 8% of their mean size.", "parts_in_r²SCAN_eV": {"initial_state": 1.06, "screening": -0.02}, "alignment_and_images_included_in_r²SCAN_eV": 0.6, "reference_sites_in_r²SCAN": [{"neighbours": "5 O at 1.88 to 2.15 Å", "Bader_charge_e": 1.93}]}, {"line": "Zn 2p", "atom": "Zn8", "which": "of the Zn at and around the defect, the one with the largest initial-state shift, which is on or near a site of its own, 3.3 Å from the nearest part of the defect", "neighbours_in_r²SCAN": "5 O at 1.93 to 2.46 Å", "Bader_charge_in_r²SCAN_e": 1.32, "against": "the line of Zn in the perfect crystal", "shift_eV": {"r²SCAN": 1.01, "HSE06": 1.04, "PBEsol": 0.95}, "agreement_between_methods": "The three methods agree on the sign. They span 0.09 eV, or 9% of their mean size.", "parts_in_r²SCAN_eV": {"initial_state": 1.04, "screening": -0.03}, "alignment_and_images_included_in_r²SCAN_eV": 0.6, "reference_sites_in_r²SCAN": [{"neighbours": "5 O at 1.97 to 2.34 Å", "Bader_charge_e": 1.33}]}], "structure_in_r²SCAN": {"shape": "One Sb lies on a 5-fold site of Ga, with 5 O at 1.90 to 2.05 Å.", "largest_force_eV_per_Å": 0.04, "triplet_above_the_closed_shell_at_this_structure_and_k_point_eV": 2.36, "nearest_and_most_shifted_atoms": {"columns": "atom, x, y and z (Å from the defect's middle), Bader charge (e), and initial-state shift (eV; Ga 2p, In 3d, O 1s and Zn 2p) from its own site in the perfect crystal, or for one of the defect's own atoms from its reference", "rows": ["Sb1 0.000 0.000 0.000 +2.91 –", "O2 1.638 0.951 -0.139 -1.27 +1.58", "O3 -1.653 0.967 -0.159 -1.27 +1.71", "O4 0.008 -1.916 -0.153 -1.27 +1.71", "O5 -0.032 -0.020 1.949 -1.28 +1.48", "O6 0.042 0.022 -2.054 -1.29 +1.91", "Ga7 1.662 0.961 -2.586 +1.91 +1.06", "Zn8 -1.757 0.955 -2.619 +1.32 +1.04", "Zn9 -0.048 -2.003 -2.618 +1.32 +1.04", "Ga10 1.696 -2.916 0.038 +1.93 +0.82", "Ga11 -1.676 2.929 0.031 +1.93 +0.81", "Zn12 3.385 -0.022 0.144 +1.34 +0.77", "Zn13 1.674 2.951 0.147 +1.34 +0.77", "Zn14 -3.427 -0.054 0.102 +1.33 +0.77", "Zn15 -1.760 -2.950 0.111 +1.33 +0.78", "In16 -1.709 0.960 3.161 +1.95 +0.65"]}, "primitive_cell_Å": ["6.6346 0.0248 0.0275", "-1.6479 2.8543 0.0000", "1.6985 0.9806 8.6074"], "supercell_matrix": [[-2, -3, 1], [0, 3, -1], [-1, -3, -1]], "nearest_image_Å": 13.2}, "run_times": ["r²SCAN relaxation in VASP, with core levels and a triplet's single point (168 atoms): 3,008 s on 16 vCPUs (AMD EPYC).", "r²SCAN relaxation of the perfect cell in VASP, with core levels (168 atoms): 1,183 s on 16 vCPUs (AMD EPYC).", "r²SCAN single point in VASP, and its Bader charges in critic2, 2 runs (168 atoms): 760 to 1,433 s each on 16 vCPUs (AMD EPYC).", "r²SCAN single points without a core hole and with each, in VASP, from a semilocal warm-up, 4 runs (168 atoms): 829 to 5,857 s each on 16 vCPUs (AMD EPYC, Intel Xeon).", "HSE06 single point without a core hole, in VASP, from a semilocal warm-up, 2 runs (168 atoms): 3,777 to 4,183 s each on 16 vCPUs (AMD EPYC).", "HSE06 single point with a core hole, in VASP, from a semilocal warm-up, 9 runs (168 atoms): 2,747 to 5,720 s each on 16 vCPUs (AMD EPYC, Intel Xeon).", "PBEsol single points without a core hole and with each, in VASP, from a semilocal warm-up, 4 runs (168 atoms): 487 to 3,202 s each on 16 vCPUs (AMD EPYC).", "PBEsol single point without a core hole, in VASP, from a semilocal warm-up (168 atoms): 293 s on 16 vCPUs (AMD EPYC)."]}